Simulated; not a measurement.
{"formula": "C6H13HgNO2Se", "space_group": "P2_1", "property": "orbital make-up of the electronic states", "method": {"name": "r²SCAN+rVV10, with Löwdin's projections of the states", "program": "our DFT code", "known_error": "In our tests on 61 crystals, our DFT code and VASP agreed within 0.05 eV on a centre and 1 point on a share nine times in ten, but another choice of orbitals often changes a share by 10 to 60% of itself, and typically moves a centre by 0.1 eV, or by 0.3 for an early metal's d and 0.7 for a metal's p."}, "notes": ["Our DFT code projects the states on free atoms' orbitals, made orthogonal by Löwdin's method, and our own script averages over energy, so counts and shares are approximate.", "A shell's centre is the mean energy of the middle 80% of its filled states, over all its element's atoms, and its marks are the means around their 10% and 90% points. Its count includes its share of the bonds, so a formally empty shell has one too.", "What a shell has below the lowest energy that is counted, as in the 2s bands of N, O and F, is left out, so its count can be short.", "Energies are from the valence-band top, and states are counted down to −12 eV, or −17 for Hg 5d. A shell may have gaps between its marks, so its centre is a mean and needn't be a level. Weight in a distant band can pull a mark far out, and the centre too.", "The shares of the highest filled and the lowest empty state are means over any states that are degenerate with them. Those within 0.3 eV can differ, since a flatter band nearby can outweigh that state.", "These states are calculated without spin–orbit coupling, which would split Hg 5d and Se 4p.", "The remaining notes are on the crystal's structure and ground state.", "In a crystal of molecules, the gap in r²SCAN+rVV10 was typically 35 to 45% narrower than by G₀W₀ in our tests."], "caution": "Some of these results are doubtful; see the notes after them.", "structure": {"cell": {"a": 6.581, "b": 5.794, "c": 12.942, "beta": 89.54}, "sites": [["N", "2a", 0.2171, -0.005, 0.4709], ["H", "2a", 0.0638, 0.1847, 0.3031], ["H", "2a", 0.0648, 0.9868, 0.4544], ["H", "2a", 0.1587, 0.8812, 0.8273], ["H", "2a", 0.2511, 0.8162, 0.2615], ["H", "2a", 0.1185, 0.1854, 0.8203], ["H", "2a", 0.2603, 0.432, 0.0988], ["H", "2a", 0.2791, 0.8358, 0.4515], ["H", "2a", 0.2776, 0.346, 0.2638], ["H", "2a", 0.2667, 0.3228, 0.9713], ["H", "2a", 0.3704, 1.074, 0.824], ["H", "2a", 0.4651, 0.9799, 0.2231], ["H", "2a", 0.4784, 0.1365, 0.4044], ["H", "2a", 0.4776, 0.2721, 0.0533], ["Hg", "2a", 0.2271, 0.0338, 0.6367], ["C", "2a", 0.2302, 0.1828, 0.2985], ["C", "2a", 0.2168, 0.0434, 0.7963], ["C", "2a", 0.2994, 0.9832, 0.2309], ["C", "2a", 0.2993, 0.4155, 0.4584], ["C", "2a", 0.3157, 0.1764, 0.4084], ["C", "2a", 0.313, 0.2899, 0.0504], ["O", "2a", 0.2113, 0.4388, 0.5445], ["O", "2a", 0.3802, 0.5779, 0.408], ["Se", "2a", 0.1836, 1.0007, 0.0918]], "relaxed_in": "r²SCAN+rVV10", "starting_structure": "a measured one from the Crystallography Open Database"}, "values": {"filled_shells": {"N 2p": {"electrons_per_atom": 4.0, "centre_eV": -6.24, "lower_mark_eV": -9.3, "upper_mark_eV": -2.3}, "H 1s": {"electrons_per_atom": 0.6, "centre_eV": -5.72, "lower_mark_eV": -9.9, "upper_mark_eV": -3.4}, "Hg 5d": {"electrons_per_atom": 9.8, "centre_eV": -6.17, "lower_mark_eV": -7.5, "upper_mark_eV": -4.6}, "C 2p": {"electrons_per_atom": 2.9, "centre_eV": -5.31, "lower_mark_eV": -8.6, "upper_mark_eV": -2.6}, "O 2p": {"electrons_per_atom": 4.7, "centre_eV": -3.88, "lower_mark_eV": -7.8, "upper_mark_eV": -1.4}, "Se 4p": {"electrons_per_atom": 4.0, "centre_eV": -1.85, "lower_mark_eV": -5.2, "upper_mark_eV": -0.1}}, "shares_within_0.3_eV_of_the_valence_band_top_percent": {"Se 4p": 88, "H 1s": 5, "C 2p": 4, "the rest": 2}, "shares_within_0.3_eV_of_the_conduction_band_bottom_percent": {"C 2p": 28, "O 2p": 11, "H 1s": 10, "Se 4p": 5, "N 2p": 3, "Hg 5d": 3, "the rest": 40}, "shares_of_the_highest_filled_state_percent": {"Se 4p": 88, "H 1s": 5, "C 2p": 5, "O 2p": 1, "the rest": 2}, "shares_of_the_lowest_empty_state_percent": {"C 2p": 26, "H 1s": 12, "O 2p": 7, "Se 4p": 5, "Hg 5d": 4, "N 2p": 4, "the rest": 43}}, "ground_state": {"method": "r²SCAN+rVV10", "program": "our DFT code", "energy_above_hull_meV_per_atom": 165, "magnetic_order": "none"}, "notes_on_the_results": {"notes": ["The rest of the states lies in shells that aren't named, such as most elements' outer s, or in no orbital, as between the atoms. At the conduction-band bottom it is so large that the named shells are a poor description. Most metals' empty p shells aren't projected on, so their neighbours' counts and shares take in part of that weight.", "The remaining notes are on the crystal's structure and ground state.", "Its volume ends 8% smaller than in the measured structure from which it began. The calculation leaves out thermal and zero-point expansion."]}, "run_times": {"this_property": ["Our DFT code, r²SCAN+rVV10 single point with density of states (48 atoms, 60 k-points, 450-point k-mesh for the density of states): 2.1 min on 16 vCPUs (Intel Xeon)."]}}